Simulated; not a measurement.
{"formula": "Ni3Al", "space_group": "Pm-3m", "property": "sound speeds, the Debye temperature, and rough estimates of the thermal conductivity", "method": {"name": "Christoffel's equation for sound, starting from the crystal as relaxed in r²SCAN+D3", "program": "dft", "run_in": "r²SCAN+D3", "by_quantity": ["Debye temperature, longitudinal speed of sound, transverse speed of sound: r²SCAN+D3, from the elastic constants"], "in_general": "The elastic constants, from strained cells in the ground state's own method, give the speeds and the Debye temperature. Cahill's model gives the conductivity of a glass, and Slack's formula a rough one for the crystal, with no scattering calculated and the anharmonicity guessed from Poisson's ratio. In our test on 51 measured crystals, with r²SCAN's elastic constants, Slack's was typically off by a factor of 2.6, either way. The ground state's own program gives the stresses. Our own scripts fit the elastic constants to them, and apply the published formulas."}, "values": {"longitudinal_sound_speed_of_a_polycrystal_in_km/s": 6.72, "shear_sound_speed_of_a_polycrystal_in_km/s": 3.69, "Debye_mean_of_the_sound_speeds_in_km/s": 4.03, "highest_sound_speed_in_any_direction_in_km/s": 7.39, "lowest_sound_speed_in_any_direction_in_km/s": 2.69, "acoustic_impedance_of_a_polycrystal_in_MRayl": 52.5, "Debye_temperature_from_the_elastic_constants_in_K": 544, "least_lattice_thermal_conductivity_at_300_K_by_Cahill's_model_in_W/(m_K)": 1.3, "lattice_thermal_conductivity_at_300_K_by_Slack's_formula_in_W/(m_K)": null}, "structure": {"cell": {"a": 3.507}, "sites": [["Ni", "3c", 0, 0.5, 0.5], ["Al", "1a", 0, 0, 0]], "relaxed_in": "r²SCAN+D3", "starting_structure": "a calculated one from the Materials Project"}, "notes_on_the_results": {"notes": ["Sound, from the elastic constants by the DFT code's r²SCAN+D3: in a polycrystal 6.72 km/s lengthwise and 3.69 in shear, from a bulk modulus of 211 GPa, a shear modulus of 107 GPa and a density of 7.82 g/cm³. Its acoustic impedance is 52.5 MRayl.", "The three waves' speeds in km/s are 6.06, 4.55 and 4.55 along a. Over all directions they range from 2.69 to 7.39.", "Debye temperature: 544 K, from a mean speed of 4.03 km/s, which is over the single crystal's directions and weights the slowest waves most.", "Cahill's model gives 1.30 W/(m K) at 300 K for the conductivity that its lattice would have as a glass, which is roughly the least that it could have.", "In r²SCAN+D3 it is a metal, whose electrons carry and scatter heat, so Slack's estimate is left out."]}, "run_times": {"this_calculation": ["r²SCAN+D3 relaxation in a fixed cell for the elastic constants, 3 runs (4 atoms, 21×21×21 k-mesh, spin-polarised, 1 step): 19 to 89 s each on 16 vCPUs, summing to 2.9 min."]}}